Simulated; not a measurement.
{"film": "amorphous TiSi₂O₆", "guest": "Pt", "method": "Plane-wave PAW DFT in our DFT code, at Γ, in fixed periodic cells with one added atom of the guest. Many starts were proposed by a learned potential, and r²SCAN found every structure here, with a cutoff of 330 eV, coarse grids and a held total spin. Energies are single points at those structures, with a free spin and the program's search for lower electronic states, in r²SCAN, r²SCAN+rVV10 and PBEsol at 570 eV, and in HSE06 and DD-PBE0 at 510 eV. (The cutoffs are smooth, and the program's warnings quote their upper ends, 10% higher.) Another method may prefer another site, spin or path than r²SCAN's. DD-PBE0 is PBE0 with 1/ε∞ of exact exchange, here 0.37. A full shell with a wide gap was tested for a magnetic state only in r²SCAN. There is no spin–orbit coupling, and no thermal or zero-point term. A cell's highest filled and lowest empty Kohn–Sham levels are given where they lie at the guest, shifted for its images, which can put them outside the gap.", "cells": "The film is modelled by 5 periodic cells, with no surface, which were chosen from 8 for a low energy and a wide gap. They were quenched from the melt, with springs to keep hot anions from pairing: 3 by the learned potential NEP89, under 1 GPa, at a median of about 10 K/ps and 2 by the learned potential PET-MAD-S 1.6 at a median of about 300 K/ps. The learned potential PET-MAD-S 1.6 then annealed each briefly and kept whichever of 210 or more local disturbances lowered it, and r²SCAN+rVV10 relaxed it to zero stress. This record uses 2 of them.", "check_against_measurements": "We found no measured energy of solution or charge level to check these against. Ten ions' bonds in silica, two silicate glasses and As₂Se₃ were a mean of 3.7% from those in X-ray absorption, and mostly too long, which missed our mark of 3%. The measured ions have compensating charges nearby, which these lack, and six are in a glass of another composition.", "known_errors": "Cells scatter by a median 0.14 eV, and in 10 trials another seed's first search moved the stablest energy by a mean of 0.15 eV (each about 6% of a typical one), and at worst by 0.65 eV. In cells four times as large, 9 energies at charge +1 moved by a mean of 0.02 eV (about 1%), 16 at +2 by 0.10 eV (2%), and 10 at higher charges by 0.25 eV (5%), and at worst by 0.53 eV. About a tenth of charged sites have a potential that is centred away from the guest, and can be further off. VASP's r²SCAN, at the same structures, differed from 21 energies of solution by a mean of 0.04 eV (1.5%). A search twice as hard found a site over 0.1 eV lower for 16 of 81 charges, and ended that much higher for 3. Real films have rarer and deeper sites, and other defects, than a few small cells do, and their density may differ.", "film_alone": {"atoms_in_a_cell": {"O": 72, "Si": 24, "Ti": 12}, "density_g_per_cm3": 2.47, "r²SCAN_permittivity_at_Γ_as_a_median_of_three_cells": {"static": 5.7, "optical": 2.7}, "gap_at_Γ_eV": {"r²SCAN": 3.78, "r²SCAN+rVV10": 3.78, "PBEsol": 3.38, "HSE06": 5.08, "DD-PBE0": 7.1}}, "definitions": "An energy of solution is that of moving one atom from its own crystal (fcc Pt, relaxed in each semilocal method on a dense mesh), or from the vacuum, to the lowest site found in a cell. Any electrons go to or from the middle of that method's gap. A real contact sets another Fermi level, and each eV higher adds the charge × 1 eV, so a negative energy needn't mean that the metal dissolves. A charge is the whole cell's, and needn't be the guest's oxidation state. Its images are corrected by Kumagai and Oba's scheme. Charges from −1 to +3 were tried. A learned potential relaxed over 100 starts in a cell, in its voids and its bonds, and at each charge r²SCAN relaxed the lowest few and some others. In cell 1 r²SCAN also started from low sites found there for W and Ru. In cell 2 r²SCAN also started from low sites found there for Rh and Au. The guest replaces no atom, so a slow reaction with the film could end lower. A charge has values only if r²SCAN leaves no loose electron, hole or spin in the film in at least half of the cells, though the film's own bonds may take up or give a pair of electrons. A level under 0 or over the gap lies in a band. Two of the film's atoms count as bonded up to 0.33 Å over their covalent radii's sum, unless both are Si, Ge, B or P and they share two or more N, O or C neighbours. A bond is listed as broken or made only if their distance also changes by over 0.5 Å, and a metal's contacts with metals, Si or Ge aren't listed.", "stablest_charge_at_mid-gap": {"r²SCAN": "0", "r²SCAN+rVV10": "0", "PBEsol": "0", "HSE06": "+1", "DD-PBE0": "+1"}, "its_mean_energy_of_solution_eV": {"from_its_crystal": {"r²SCAN": 2.16, "r²SCAN+rVV10": 2.2, "PBEsol": 2.37}, "from_the_free_atom": {"r²SCAN": -3.5, "r²SCAN+rVV10": -3.9, "PBEsol": -4.04, "HSE06": -2.72, "DD-PBE0": -2.81}}, "references'_moments_μB": {"the_free_atom": 2.0}, "mean_charge_levels_over_the_valence_edge_eV": {"r²SCAN": {"+3/+2": -0.22, "+2/+1": 1.64, "+1/0": 1.66}, "r²SCAN+rVV10": {"+3/+2": -0.23, "+2/0": 1.67}, "PBEsol": {"+3/+2": -0.43, "+2/0": 1.42}, "HSE06": {"+3/+2": 0.39, "+2/+1": 2.42, "+1/0": 2.54}, "DD-PBE0": {"+3/+2": 1.4, "+2/+1": 3.52, "+1/0": 3.82}}, "methods_agree_on": {"the_stablest_charge": false, "the_sign_from_its_crystal": true, "the_sign_from_the_free_atom": true}, "by_charge": {"0": {"mean_from_its_crystal_eV": {"r²SCAN": 2.16, "r²SCAN+rVV10": 2.2, "PBEsol": 2.37}, "mean_from_the_free_atom_eV": {"r²SCAN": -3.5, "r²SCAN+rVV10": -3.9, "PBEsol": -4.04, "HSE06": -2.72, "DD-PBE0": -2.53}, "r²SCAN_lowest_sites": {"cell 1": {"from_its_crystal_eV": 2.12, "film's_bonds_changed": "none", "neighbours_Å": "O 1.98, O 2.02, Ti 2.50", "guest's_Bader_charge_e": 0.14, "cell's_moment_μB": 0, "highest_filled_level": {"over_the_film's_valence_edge_eV": 1.19, "share_on_the_guest": 0.73}, "atoms_within_3.6_Å_of_the_guest_xyz": "O -0.24 1.34 -1.44; O -0.14 -1.55 1.28; Ti -2.11 0.91 -0.98; Ti 0.20 -2.53 -0.39; O -2.93 -0.16 0.25; O 1.97 -2.21 -0.42; O -2.08 -2.48 -0.74; Ti 0.77 1.70 -2.91; Si 0.21 -2.05 2.82; O -0.91 2.90 1.77; O -2.52 2.53 -0.29; O 0.03 -2.76 -2.29"}, "cell 2": {"from_its_crystal_eV": 2.2, "film's_bonds_changed": "none", "neighbours_Å": "O 1.97, O 1.98", "guest's_Bader_charge_e": 0.07, "cell's_moment_μB": 0, "highest_filled_level": {"over_the_film's_valence_edge_eV": 1.78, "share_on_the_guest": 0.75}, "atoms_within_3.6_Å_of_the_guest_xyz": "O -1.75 0.69 0.58; O 1.72 -0.81 -0.56; Ti -2.45 -0.80 -0.42; Ti 1.22 -0.33 -2.39; O -1.96 -2.48 -0.03; Si 2.21 -2.31 -0.15; Ti -1.87 1.17 2.35; O 0.03 -1.57 -2.95; O -2.43 -0.88 -2.23; O 0.68 1.23 -3.13; O 2.40 2.21 1.18; O 2.04 -2.52 1.42"}}}, "+1": {"mean_from_its_crystal_eV": {"r²SCAN": 2.39, "r²SCAN+rVV10": 2.44, "PBEsol": 2.84}, "mean_from_the_free_atom_eV": {"r²SCAN": -3.27, "r²SCAN+rVV10": -3.67, "PBEsol": -3.57, "HSE06": -2.72, "DD-PBE0": -2.81}, "r²SCAN_lowest_sites": {"cell 1": {"from_its_crystal_eV": 2.2, "charge_correction_in_that_eV": 0.24, "film's_bonds_changed": {"broken": {"Si–O": 1, "Ti–O": 1}, "made": {"Ti–O": 1}}, "neighbours_Å": "O 2.01, O 2.04, O 2.20", "guest's_Bader_charge_e": 0.51, "cell's_moment_μB": 1.0, "guest's_Hirshfeld_moment_μB": 0.74, "highest_filled_level": {"over_the_film's_valence_edge_eV": 0.88, "share_on_the_guest": 0.62}, "lowest_empty_level": {"over_the_film's_valence_edge_eV": 2.65, "share_on_the_guest": 0.62}, "atoms_within_3.6_Å_of_the_guest_xyz": "O -0.29 1.78 -0.89; O 0.46 -1.83 0.79; O 1.99 0.26 -0.91; Ti 1.09 1.01 -2.43; Ti -0.56 -2.89 -0.39; Ti -0.61 2.89 0.50; O -2.00 -2.14 -1.09; O 1.29 2.61 1.19; Si 3.25 -0.13 0.02; O -0.98 2.29 2.20; Si 1.89 -2.33 1.46; O -0.41 0.53 -3.32; O 0.72 -2.86 -1.69; O 3.08 -1.61 0.66; O 0.73 0.39 3.48"}, "cell 2": {"from_its_crystal_eV": 2.58, "charge_correction_in_that_eV": 0.27, "film's_bonds_changed": "none", "neighbours_Å": "O 2.00, O 2.09, O 2.31", "guest's_Bader_charge_e": 0.59, "cell's_moment_μB": 1.0, "guest's_Hirshfeld_moment_μB": 0.8, "highest_filled_level": {"over_the_film's_valence_edge_eV": 0.3, "share_on_the_guest": 0.66}, "lowest_empty_level": {"over_the_film's_valence_edge_eV": 1.94, "share_on_the_guest": 0.73}, "atoms_within_3.6_Å_of_the_guest_xyz": "O -0.99 -0.57 1.64; O 0.83 0.36 -1.88; O 1.57 -1.68 0.19; Ti 1.56 -1.39 -1.64; Ti -2.11 -1.75 0.58; O -2.09 -1.89 -1.23; O 0.32 -2.55 -2.18; Si 0.48 1.56 -2.98; O 1.95 2.81 0.05; O 3.44 0.77 -0.38; O -1.09 1.90 -2.81"}}}, "+2": {"mean_from_its_crystal_eV": {"r²SCAN+rVV10": 2.65, "PBEsol": 2.91}, "mean_from_the_free_atom_eV": {"r²SCAN": -3.03, "r²SCAN+rVV10": -3.46, "PBEsol": -3.5, "HSE06": -2.6, "DD-PBE0": -2.77}, "r²SCAN_lowest_sites": {"cell 1": {"charge_correction_in_that_eV": 0.72, "film's_bonds_changed": {"broken": {"Ti–O": 2}, "made": {"Ti–O": 4}}, "neighbours_Å": "O 1.96, O 2.01, O 2.16, O 2.32", "guest's_Bader_charge_e": 0.93, "cell's_moment_μB": 0, "highest_filled_level": {"over_the_film's_valence_edge_eV": 0.13, "share_on_the_guest": 0.67}, "atoms_within_3.6_Å_of_the_guest_xyz": "O -1.45 -1.19 -0.59; O 0.70 -1.28 1.38; O 1.83 0.74 0.89; O -1.22 1.49 -1.29; Si 1.61 -0.24 2.39; Si -2.32 1.86 -0.02; O 1.55 -0.82 -2.46; Si -2.89 -1.03 0.14; O -1.47 2.49 1.21; O -3.15 0.55 0.39; O 0.96 -2.95 -0.94; Ti 0.70 -3.19 0.83; Si 1.05 -2.36 -2.43"}, "cell 2": {"from_its_crystal_eV": 2.65, "charge_correction_in_that_eV": 0.85, "film's_bonds_changed": {"made": {"Ti–O": 2}}, "neighbours_Å": "O 1.98, O 2.03, O 2.06, O 2.13", "guest's_Bader_charge_e": 0.95, "cell's_moment_μB": 0, "highest_filled_level": {"over_the_film's_valence_edge_eV": -0.25, "share_on_the_guest": 0.62}, "lowest_empty_level": {"over_the_film's_valence_edge_eV": 2.35, "share_on_the_guest": 0.35}, "atoms_within_3.6_Å_of_the_guest_xyz": "O -1.26 -0.02 1.53; O 1.27 0.83 1.35; O -1.13 -1.09 -1.33; O 1.02 0.14 -1.86; Si 0.19 -1.26 -2.28; Ti -0.20 1.60 2.26; Si -2.90 -0.38 1.41; O -3.29 -0.23 -0.16; O 1.18 -2.47 -1.89; O -1.25 2.86 1.59; Si 2.62 0.36 -2.34"}}}, "+3": {"mean_from_its_crystal_eV": {"r²SCAN": 4.75, "r²SCAN+rVV10": 4.77, "PBEsol": 5.03}, "mean_from_the_free_atom_eV": {"r²SCAN": -0.91, "r²SCAN+rVV10": -1.34, "PBEsol": -1.38, "HSE06": -0.45, "DD-PBE0": -0.62}, "r²SCAN_lowest_sites": {"cell 1": {"from_its_crystal_eV": 4.75, "charge_correction_in_that_eV": 2.09, "film's_bonds_changed": {"broken": {"Si–O": 1, "Ti–O": 3}, "made": {"Ti–O": 3}}, "neighbours_Å": "O 1.94, O 1.98, O 2.04, O 2.09, O 2.32, O 2.34", "guest's_Bader_charge_e": 1.42, "cell's_moment_μB": 1.0, "guest's_Hirshfeld_moment_μB": 0.62, "highest_filled_level": {"over_the_film's_valence_edge_eV": -0.83, "share_on_the_guest": 0.47}, "lowest_empty_level": {"over_the_film's_valence_edge_eV": 0.64, "share_on_the_guest": 0.55}, "atoms_within_3.6_Å_of_the_guest_xyz": "O -1.92 -0.25 0.02; O 0.06 -0.74 1.83; O -0.05 0.94 -1.81; O 2.09 0.02 0.01; O 0.26 -2.25 -0.50; O 0.03 2.28 0.53; Ti 1.92 -1.90 0.24; Ti -0.23 2.89 -1.26; Ti -0.18 0.30 3.23; Ti -3.11 0.23 1.20; Si 3.29 0.82 -0.87; Ti -1.05 -2.97 -1.60; Si 0.70 2.96 1.84"}, "cell 2": {"from_its_crystal_eV": 4.76, "charge_correction_in_that_eV": 1.89, "film's_bonds_changed": {"made": {"Ti–O": 3}}, "neighbours_Å": "O 1.99, O 2.00, O 2.09, O 2.17, O 2.31", "guest's_Bader_charge_e": 1.24, "cell's_moment_μB": 1.0, "guest's_Hirshfeld_moment_μB": 0.56, "highest_filled_level": {"over_the_film's_valence_edge_eV": -1.39, "share_on_the_guest": 0.38}, "lowest_empty_level": {"over_the_film's_valence_edge_eV": 0.07, "share_on_the_guest": 0.52}, "atoms_within_3.6_Å_of_the_guest_xyz": "O 0.08 -1.25 1.55; O 0.12 1.38 1.45; O 0.05 -1.62 -1.32; O 0.24 1.96 -0.91; O -1.95 -1.24 0.06; Si -1.58 -1.55 1.63; Si -0.04 2.77 0.55; Ti 1.42 0.26 2.49; O 2.27 -0.50 -2.02; Si 1.49 -1.91 -2.09; O 2.83 -0.48 1.73; Ti -1.78 -2.39 -1.59; O -2.25 -0.43 2.56"}}}}, "charges_with_no_value": {"−1": "In r²SCAN an electron lies in the film, away from the guest, in most or all of the cells."}, "doubts": ["Some of these results are doubtful; see the notes after them."], "notes_on_the_results": {"doubts": ["At charge +1 in cell 1, the film ends 0.06 eV lower in r²SCAN once the guest is taken out again, and that gain isn't counted.", "At charge +2 in cell 1, the film ends 0.06 eV lower in r²SCAN once the guest is taken out again, and that gain isn't counted."]}, "run_times": ["the guest's starting places, by geometry alone, 2 runs: 13 to 16 s each on 4 vCPUs (AMD EPYC 9755).", "relaxations with a learned potential, and not DFT, 20 runs (109 atoms): 5 to 32 s each on one shared H100.", "relaxations at each charge, in r²SCAN at the searches' cutoff, in our DFT code, 2 runs (109 atoms): 164 to 220 s each on one H100.", "relaxations at each charge, in r²SCAN at the searches' cutoff, in our DFT code, 9 runs (109 atoms): 393 to 1,135 s each on 4 vCPUs (AMD EPYC 9755).", "relaxations of the film with the guest taken out, in r²SCAN at the searches' cutoff, in our DFT code, 3 runs (108 atoms): 357 to 595 s each on 4 vCPUs (AMD EPYC 9755).", "single points in r²SCAN, with the search for lower states, in our DFT code, 2 runs (108 atoms): 205 to 281 s each on 8 vCPUs (AMD EPYC 9755).", "single points in r²SCAN, then r²SCAN+rVV10, then PBEsol, with the search for lower states, in our DFT code, 10 runs (108 to 109 atoms): 96 to 422 s each on 8 vCPUs (AMD EPYC, AMD EPYC 9755).", "single points in HSE06, then DD-PBE0, with the search for lower states, in our DFT code, 2 runs (108 atoms): 19 to 23 s each on one H200.", "single points in HSE06, then DD-PBE0, with the search for lower states, in our DFT code, 8 runs (109 atoms): 26 to 62 s each on one H100.", "the free atom in r²SCAN, in our DFT code (1 atoms): 597 s on 8 vCPUs (Intel Xeon).", "the free atom in r²SCAN+rVV10, in our DFT code (1 atoms): 1,055 s on 8 vCPUs (Intel Xeon).", "the free atom in PBEsol, in our DFT code (1 atoms): 42 s on 8 vCPUs (AMD EPYC).", "the free atom in HSE06, in our DFT code (1 atoms): 280 s on 8 vCPUs (Intel Xeon).", "the free atom in DD-PBE0, in our DFT code (1 atoms): 230 s on 8 vCPUs (AMD EPYC 9755).", "the guest's own crystal, relaxed in r²SCAN, in our DFT code (1 atoms): 18 s on 8 vCPUs (Intel Xeon).", "the guest's own crystal, relaxed in r²SCAN+rVV10, in our DFT code (1 atoms): 19 s on 8 vCPUs (Intel Xeon).", "the guest's own crystal, relaxed in PBEsol, in our DFT code (1 atoms): 13 s on 8 vCPUs (Intel Xeon)."]}